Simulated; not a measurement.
{"formula": "V6SiP", "space_group": "Pm-3", "property": "optical response and colour of a metal", "method": {"name": "r²SCAN", "program": "dft", "known_error": "In our tests on 21 metals, its reflectance near 633 nm missed the measured one by 4 percentage points in the median, but by 19 to 28 in copper, TiN and AuAl₂, and in an earlier test by 38 in VN."}, "notes": ["The spectrum is that of independent particles, without local fields or spin–orbit coupling. The free electrons' damping isn't calculated, but taken as 0.1 eV. The transitions between bands are smeared by 0.1 eV, and their lifetimes, which would smooth peaks and dips, are left out.", "A reflectance is a flat surface's at normal incidence, and the colour is that of its mirror reflection in daylight. They and ε are means over polarisations. The film is free-standing and has that mean ε, and the sunlight is AM1.5G. The sphere is far smaller than the wavelength, and a value for a range is a mean over photon energy.", "The lowest plasmon is taken as the first energy at which ε₁ rises through zero with an ε₂ under 2, or under 5 if that zero is sharp. The strongest peak of energy loss can lie far higher. Over 8 eV ε₁ often grazes zero, so the plasmon can be many eV wide, and another zero could have counted. Its energy hasn't been tested against measurement."], "values": {"unscreened_plasma_energy_of_free_electrons_eV": 3.11, "lowest_plasmon_eV": 20.6, "interband_onset_eV": null, "reflectance_percent": {"450 nm": 60, "550 nm": 61, "633 nm": 60, "650 nm": 59}, "permittivity_at_633_nm": {"ε1": 4.2, "ε2": 33}, "interband_ε2": {"0.5 eV": 72, "0.75 eV": 51, "1 eV": 45, "1.25 eV": 54, "1.5 eV": 35, "2 eV": 33, "3 eV": 22, "5 eV": 8.9}, "colour_CIELAB": {"L*": 82, "a*": 0, "b*": 1, "C*": 1}, "sunlight_absorbed_by_an_opaque_piece_percent": 38, "daylight_through_a_10_nm_film_percent": 14, "absorption_of_a_small_sphere_in_water_um2_per_um3": {"400 to 700 nm": 9.6, "700 to 1350 nm": 3.4}, "mean_interband_ε2_from_800_to_2500_nm": 50}, "structure": {"cell": {"a": 4.64}, "sites": [["V", "6f", 0.2539, 0, 0.5], ["Si", "1a", 0, 0, 0], ["P", "1b", 0.5, 0.5, 0.5]], "relaxed_in": "r²SCAN", "starting_structure": "a guess, made by putting other elements into a structure that a learned potential had relaxed, and scaling its cell"}, "ground_state": {"method": "r²SCAN", "program": "dft", "energy_above_hull_meV_per_atom": 6, "magnetic_order": "none"}, "notes_on_the_results": {"notes": ["The mean ε₁ first rises through zero at 0.74 eV, but with an ε₂ of 55 that is too damped to count as a plasmon. The lowest zero that is sharp, or has little loss, is the plasmon at 20.60 eV.", "The mean ε₂ of the transitions between bands is already over 1 at 0.3 eV, the lowest energy that is looked at, so no onset is given. A clear window, in which it stays under 1 just above the plasmon, is looked for only where the plasmon lies under 5 eV.", "The absorption of a small sphere of it in water has no strong, clear peak between 0.5 and 5 eV, but rises to 59 μm² per μm³ by 5 eV. The sphere's plasmon needs ε₁ near −3.5 and a small ε₂."]}, "run_times": {"this_property": ["r²SCAN single point with independent-particle optics (8 atoms, 686 k-points, 107 bands, k·p interpolation between the k-points): 42 s on 4 vCPUs (AMD EPYC)."]}}